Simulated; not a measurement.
{"fragment": "Al(N(CH3)2)(EtCp)", "formula": "AlC9H15N", "abbreviations": {"EtCp": "ethylcyclopentadienyl, C7H9"}, "face": "RuAl(110)", "about": "Part of a network of reactions for the thermal atomic layer deposition of RuAl on itself. The slab was cut from the crystal at rev-vdW-DF2's lattice (a = 2.993 Å), and is 6.3 Å thick, with its lowest 50% of atoms held and Al and Ru outermost. In rev-vdW-DF2 its surface energy is 42% above that of the lowest face that was tried, (100), at chemical potentials midway between those of the film's equilibria with its two neighbouring solids. In rev-vdW-DF2's tests of this slab with Cl, CO and an adatom, a finer k-mesh than the energies' moved an energy of adsorption by up to 0.007 eV (0.4%), a wider cell (where the site was the same) by 0.01 eV (0.6%), and more held layers by 0.05 eV (2.7%), where the percentages are of those energies' mean size. The clean slab has no moment in rev-vdW-DF2, but r²SCAN+rVV10 has a magnetic state that is 1 meV an atom lower, which isn't used.", "method": "Plane-wave PAW DFT. rev-vdW-DF2 made the structures and vibrations, from starts that learned potentials proposed, and r²SCAN+rVV10, optB88-vdW and RPBE are single points on those structures. optB88-vdW is close kin to rev-vdW-DF2, so their agreement shows little, and RPBE has no dispersion, so it binds large fragments too weakly. A star marks what is adsorbed. Each fragment is alone in its cell on a clean face, where a film that grows is crowded and rough. Energies are electronic, with no zero-point energy unless they say so. The slab is Al56Ru56, with its lowest 56 atoms held, in a cell of 1.77 nm² by 25 Å, with a dipole correction. Its k-mesh is 2×2 shifted for structures and 3×3 shifted for energies, which are extrapolated from a Gaussian smearing of 0.2 eV. Each energy had a search for lower electronic states. rev-vdW-DF2's also tested for a magnet, and the other methods have spin only where it found one. Free molecules and solids were relaxed in rev-vdW-DF2 too, in cells and meshes of their own, and each method has one cutoff for them and the slab. Atoms count as bonded within 1.22 times the sum of their covalent radii plus 0.1 Å, and hollows of different stacking aren't told apart. Wavenumbers are with the slab held still, so by the reduced mass the stretch of a bond to one of its atoms is too low, by up to about half where that atom is much the lighter.", "search": "The learned potential PET-MAD relaxed 112 starts, which were made by docking it at random sites. It then tried 96 changes to the lowest. Another learned potential relaxed 144 more starts. DFT relaxed 5 of the proposed structures. Its state came from none of those searches' starts, but from a second search or a saddle's descent.", "known_errors": ["Against 9 binding energies of H, O and small molecules on Ru, Rh and Ir, derived from measurements, the mean absolute error was 0.33 eV (29% of the mean size) in rev-vdW-DF2, 0.49 (43%) in r²SCAN+rVV10, 0.33 (29%) in optB88-vdW and 0.29 (25%) in RPBE. In rev-vdW-DF2, all of them were too strong. RPBE's error is mostly that of NH₃ and two alkanes, which it binds too weakly or not at all. In rev-vdW-DF2, 7 differences between them of over 0.2 eV (0.61 on average) were 25% off, and 100% had the right sign. So rev-vdW-DF2 missed our pass mark (0.2 eV and 25%, with differences under 50% off and 85% right in sign). Trends between faces are barely tested. No measured case had a halogen, a precursor or a large ligand, or was on Mo or a compound.", "In all 26 whole reactions that were checked against tabulated enthalpies (of metal halides, carbonyls and RuO₄), all four methods put the way from the gaseous precursor to the film too far uphill, by a mean 1.6 to 1.9 eV a molecule (47% to 57% of the mean size). Their spread doesn't show this error, and how it's shared among the steps is unknown.", "A random 75 early fragments were searched again, about three times as hard and from another seed. In rev-vdW-DF2 that found a state over 0.1 eV lower (3% of a mean formation energy) in 6 of them, by at most 0.8 eV. The larger ones among them had had about 50 to 65 starts on PET-MAD, where later ones have 112."], "first_starts_that_became_something_else_on_PET-MAD": {"Al(N(CH3)2)* + (EtCp)*": 4, "Al(cyclo[C(CH2CH3)CCHCHCH])(N(CH3)2)* + H*": 2}, "formation_energy_eV": {"reaction": "Al(solid) + 9 CH4(g) + NH3(g) → Al(N(CH3)2)(EtCp)* + 12 H2(g)", "rev-vdW-DF2": 5.41, "r²SCAN+rVV10": 6.36, "optB88-vdW": 5.36, "RPBE": 9.32, "range": "3.96 eV, 60% of their mean size (1.00 eV without RPBE)", "signs": "agree"}, "in_rev-vdW-DF2": {"bonded": "Al to 1 Al and 2 Ru; C to 1 Ru (×4); N to 1 Ru", "bonds_to_the_slab_Å": {"Al1–Ru(s)": [2.46, 2.62], "Al1–Al(s)": [2.58], "C9–Ru(s)": [2.33], "C10–Ru(s)": [2.23], "C12–Ru(s)": [2.26], "C14–Ru(s)": [2.26], "N22–Ru(s)": [2.3]}, "own_bonds_Å": {"C2–C6": 1.52, "C6–C9": 1.52, "C9–C10": 1.44, "C10–C12": 1.48, "C12–C14": 1.43, "Al1–C16": 2.07, "C9–C16": 1.53, "C14–C16": 1.53, "Al1–N22": 1.9, "C18–N22": 1.47, "N22–C23": 1.47}, "bader_charge_e": 0.07, "bader_charges_e": {"Al1": 1.83, "C2": 0.03, "C6": 0.05, "C9": -0.11, "C10": -0.16, "C12": -0.18, "C14": -0.14, "C16": -0.6, "C18": 0.32, "N22": -1.28, "C23": 0.31}, "work_function_eV": {"clean": 4.91, "with_it": 4.14}, "d_band_centre_of_the_bonded_atoms_when_clean_eV": -0.83, "largest_move_of_a_slab_atom_Å": 0.19, "wavenumbers_cm-1": "78 86 102 118 136 145 167 175 183 226 232 239 266 281 297 300 322 332 359 394 430 439 544 552 559 622 717 740 773 792 848 885 917 918 951 959 981 1001 1009 1041 1043 1070 1086 1108 1121 1152 1177 1203 1236 1270 1302 1306 1320 1359 1370 1383 1407 1413 1420 1426 1427 1432 1446 2651 2784 2859 2869 2874 2889 2919 2926 2972 2972 3020 3046 3053 3058 3084", "poses_and_their_eV_above_it_on_the_structures_mesh": [["Al to 1 Al and 2 Ru; C to 1 Ru (×4); N to 1 Ru", 0.0], ["Al to 1 Al and 2 Ru; C to 1 Ru (×4); N to 1 Ru", 0.09], ["Al to 1 Al and 2 Ru; C to 1 Ru (×4); N to 1 Ru", 0.18], ["Al to 1 Al and 2 Ru; C to 1 Ru (×3)", 0.5]], "structure_Å": "Al1 0.00 0.00 1.96; C2 -4.91 0.75 3.04; H3 -5.37 0.08 3.78; H4 -5.31 1.76 3.19; H5 -5.29 0.38 2.05; C6 -3.39 0.69 3.12; H7 -3.05 -0.34 2.89; H8 -3.11 0.85 4.19; C9 -2.58 1.69 2.32; C10 -2.97 3.06 2.16; H11 -3.91 3.45 2.54; C12 -1.76 3.92 2.13; H13 -1.80 4.93 2.54; C14 -0.61 3.08 2.25; H15 0.29 3.47 2.73; C16 -1.07 1.66 2.60; H17 -0.95 1.56 3.70; C18 2.35 1.33 3.15; H19 3.43 1.45 2.97; H20 1.86 2.25 2.80; H21 2.18 1.23 4.24; N22 1.84 0.16 2.42; C23 2.51 -1.03 2.98; H24 2.37 -1.06 4.08; H25 2.11 -1.96 2.56; H26 3.60 -1.01 2.78; Al(s) -0.69 1.35 -0.13; Ru(s) -0.73 -1.33 0.02; Ru(s) 1.84 0.44 0.14; Ru(s) -3.14 2.18 0.12; Ru(s) -0.69 3.89 0.15"}, "doubts": ["Some of these results are doubtful; see the notes after them."], "notes_on_the_results": {"doubts": ["It has a ring that lies on the slab, and holds its Al by only one carbon, so it's well on the way to splitting.", "In DFT 1 of its 5 starts didn't stay whole, and the lowest of those became Al(N(CH3)2)* + (EtCp)*, so this minimum may be a high and short-lived one, whose energy is no guide to how strongly the face binds it."]}, "run_times": ["a search for a fragment's poses with the learned potential PET-MAD (138 atoms): 1,245 s on 16 vCPUs (AMD EPYC).", "relaxations with a learned potential, and not DFT (138 atoms): 43 s on one shared H100.", "rev-vdW-DF2 relaxation of a slab, 6 runs (112 to 138 atoms): 59 to 793 s each on 16 vCPUs (AMD EPYC, Intel Xeon).", "rev-vdW-DF2 single point on a slab, with a search for lower electronic states, 3 runs (112 to 138 atoms): 43 to 1,091 s each on 16 vCPUs (AMD EPYC, Intel Xeon).", "r²SCAN+rVV10 single point on a slab, with a search for lower electronic states, 2 runs (112 to 138 atoms): 177 to 285 s each on 16 vCPUs (AMD EPYC).", "optB88-vdW single point on a slab, with a search for lower electronic states, 2 runs (112 to 138 atoms): 84 to 302 s each on 16 vCPUs (AMD EPYC, Intel Xeon).", "RPBE single point on a slab, with a search for lower electronic states, 2 runs (112 to 138 atoms): 69 to 124 s each on 16 vCPUs (AMD EPYC, Intel Xeon).", "rev-vdW-DF2 force constants of an adsorbate by finite differences in the DFT code, 5 runs (138 atoms): 1,048 to 2,613 s each on 16 vCPUs (AMD EPYC, Intel Xeon)."]}